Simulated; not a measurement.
{"material": "amorphous SiO₂/largely crystalline HfO₂ with an oxide layer of 75% Mg and 25% Ca", "family": "dipole layers between amorphous silica and largely crystalline hafnia", "design": {"dopant": "Mg", "codopant": "Ca", "share": 25}, "added_cations_1e14_per_cm2": {"Ca": 1.81, "Mg": 5.44}, "method": "Learned potentials made this structure. NEP89 quenched the two films, and PET-MAD relaxed them, and then, with every mass set to 25 u, melted the middle of the stack at 5000 K, held it at 3200 K for 4.5 ps, cooled it to 1400 K in 9 ps and then to 100 K, and relaxed it. r²SCAN at 500 eV (PAW, Γ point, dipole correction) then relaxed it for up to 12 steps, towards 0.12 eV/Å. Atoms tagged 0 stayed where the potentials put them, and those tagged 2 moved as one body. The undoped stacks' and crystalline oxides' values were calculated beforehand in the DFT code, with the same PAW files. A threshold shift is the vacuum step of a blank, which is the same stack with a layer of HfO₂, less this stack's.", "check_against_measurements": "This method missed its check: for six elements, differences between mean shifts were 0.32 V off, where 0.25 was allowed and predicting no change gives 0.44. That supports a large change's direction, and not its size. The other quantities are unchecked. No measured shift was compared for Ca.", "limits": "There is no silicon channel, gate metal or fixed charge, and the layer was put at the interface by hand. The potentials have no explicit long-range electrostatics. PET-MAD's energies favour large dipoles more than r²SCAN's do, so it probably exaggerates differences between layers. The slab's free faces can set its gap. The melt's height is fixed by an assumed volume for each oxide, which the added thickness mostly repeats.", "note": "This is one small glass. Its step scatters from glass to glass by 0.6 to 1.2 V, depending on the layer, so only the mean of many is a prediction. A state's shares are as the DFT code divides it among the atoms, and another division would give other shares.", "zero_of_the_shifts": "The blank only adds HfO₂ to HfO₂, which should shift nothing, yet its vacuum step lies 0.26 ± 0.05 V from that of the stack with no layer, for an unknown cause. So the zero of these shifts is unsure by about that much, and those from the blank were mostly more negative than the measured ones.", "threshold_shift_of_all_cells_V": {"mean": -0.391, "standard_error": 0.074, "cells": 128, "mean_from_the_stack_with_no_layer": -0.126}, "r2SCAN": {"vacuum_step_hafnia_less_silica_eV": -1.148, "slab_gap_eV": 4.404, "highest_filled_state_shares": {"Si": 0.02, "O": 0.95, "Hf": 0.01, "Ca": 0.0, "Mg": 0.02}, "lowest_empty_state_shares": {"Si": 0.0, "O": 0.4, "Hf": 0.6, "Ca": 0.0, "Mg": 0.0}, "threshold_shift_V": -0.457, "largest_force_left_eV_per_angstrom": 0.079, "dopants": {"Ca": {"effective_coordination_number": 5.45, "oxygen_bond_angstrom": 2.36, "share_of_its_oxygens_on_Si": 0.91, "share_of_its_oxygens_on_Hf": 0.36}, "Mg": {"effective_coordination_number": 4.18, "oxygen_bond_angstrom": 2.023, "share_of_its_oxygens_on_Si": 0.7, "share_of_its_oxygens_on_Hf": 0.52}}, "Si_O_Si_bridges": 38, "oxygens_on_one_Si": 20, "O_O_bonds": 0}, "structure_from_the_learned_potentials": {"cell_angstrom": [10.5, 10.5, 28.0], "elements": "Si Si O O Si O O Si O Si Si Si O O O O Si Si O O O O Si O O O O O Si O Si O O O O O Si O Si O Si O O O O O O O O O Si O Si Si Si Si O Si O O O O O Si Si O O O O O O Si O Hf O Hf O O O O O O O O O Hf O Hf Hf O O O O O O Hf Hf O Hf Hf O O O O O O Hf Hf O Hf Hf Hf O O Hf O Hf O O Hf O Hf O O Hf Hf O Hf O O O O O O Hf O O O O Hf O Hf O O O O O O Ca Mg Mg O Mg Mg O O Ca O Mg Mg", "tags": "0110000100011010001011010101101001010110101110000001011100011110110101012221211111212112122112121111211222211121222122222222121122211122112211111111111111111111", "positions_angstrom": [[4.136, 7.156, 6.235], [8.095, 7.887, 13.082], [7.684, 2.37, 11.006], [8.192, 3.64, 8.553], [0.783, 10.255, 5.887], [3.46, 0.611, 8.919], [5.888, 6.121, 8.454], [2.704, 6.771, 10.761], [10.328, 5.417, 7.832], [1.398, 2.364, 6.38], [1.23, 7.497, 5.806], [5.989, 6.425, 14.8], [9.05, 7.042, 12.008], [1.045, 3.868, 5.956], [2.679, 2.76, 10.14], [9.166, 0.664, 8.752], [3.33, 0.616, 7.312], [4.938, 7.411, 8.85], [2.367, 7.382, 12.192], [4.761, 0.127, 6.772], [4.383, 1.801, 13.295], [6.335, 7.65, 15.771], [5.347, 4.935, 7.431], [4.597, 9.357, 12.757], [4.253, 4.158, 8.341], [3.096, 10.481, 14.403], [7.31, 9.97, 6.988], [2.585, 5.669, 16.605], [8.374, 6.596, 10.543], [4.71, 5.647, 6.116], [8.518, 3.438, 10.132], [0.608, 2.029, 7.761], [0.932, 1.259, 5.251], [1.033, 0.687, 9.95], [3.703, 7.352, 7.794], [4.167, 7.48, 10.299], [5.804, 9.42, 7.056], [4.996, 3.504, 10.965], [7.702, 1.652, 14.907], [8.168, 1.87, 6.606], [10.449, 1.577, 9.158], [9.794, 10.191, 6.483], [1.431, 2.261, 14.166], [9.084, 7.986, 14.329], [3.737, 3.805, 15.087], [0.265, 6.257, 5.363], [1.03, 7.616, 7.435], [5.348, 8.243, 5.988], [2.071, 10.156, 6.905], [5.714, 8.797, 8.56], [7.937, 3.423, 6.98], [10.054, 2.824, 10.101], [8.584, 0.428, 7.23], [2.571, 1.117, 10.164], [3.879, 3.913, 9.932], [3.086, 5.317, 15.081], [6.418, 3.913, 6.803], [10.377, 4.962, 6.27], [2.784, 7.264, 5.378], [1.408, 6.807, 9.772], [1.957, 5.196, 13.939], [8.502, 4.963, 10.684], [7.558, 9.245, 12.396], [0.256, 6.779, 8.6], [3.856, 0.272, 12.973], [6.923, 7.22, 10.524], [2.973, 2.084, 6.682], [9.378, 7.186, 9.363], [0.846, 8.879, 5.036], [7.117, 1.489, 13.428], [8.918, 4.305, 6.025], [0.018, 1.393, 14.266], [3.66, 0.42, 22.9], [10.28, 7.418, 21.437], [6.146, 2.169, 21.137], [9.154, 5.702, 18.757], [6.143, 5.668, 21.144], [4.782, 7.547, 19.339], [7.756, 7.138, 18.505], [7.81, 4.247, 18.1], [7.115, 9.522, 18.172], [10.463, 5.747, 17.257], [0.894, 9.167, 21.144], [2.358, 3.966, 18.772], [0.892, 5.669, 21.15], [1.204, 7.462, 16.96], [10.079, 2.237, 17.407], [2.367, 2.169, 22.529], [6.096, 0.533, 17.253], [8.908, 3.917, 22.905], [8.869, 2.174, 20.941], [6.688, 6.963, 13.361], [9.764, 0.365, 19.163], [3.622, 2.176, 20.945], [2.003, 9.379, 17.27], [10.279, 3.918, 21.434], [3.403, 2.172, 18.783], [9.207, 2.286, 14.783], [3.159, 1.882, 15.31], [8.792, 2.388, 18.84], [6.144, 9.168, 21.141], [1.65, 7.731, 15.083], [10.072, 3.954, 19.361], [3.62, 9.166, 20.948], [3.658, 3.918, 22.903], [8.866, 5.667, 20.948], [2.366, 5.667, 22.533], [3.366, 9.311, 18.792], [4.734, 9.349, 17.258], [8.876, 8.943, 18.862], [2.365, 9.167, 22.532], [0.698, 0.452, 17.516], [8.908, 0.421, 22.895], [8.907, 7.418, 22.907], [7.614, 9.167, 22.529], [10.154, 7.42, 19.375], [10.282, 0.419, 21.428], [6.467, 3.917, 22.954], [3.617, 5.667, 20.947], [7.616, 2.169, 22.525], [3.657, 7.417, 22.902], [5.032, 0.419, 21.43], [6.469, 0.42, 22.954], [1.217, 3.917, 22.96], [3.546, 5.612, 18.725], [7.614, 5.667, 22.532], [6.969, 1.833, 18.404], [6.085, 3.915, 17.171], [1.219, 0.419, 22.955], [1.217, 7.42, 22.964], [6.466, 7.419, 22.957], [2.029, 2.015, 16.956], [4.731, 0.465, 19.254], [2.134, 0.558, 19.084], [5.029, 3.918, 21.429], [8.868, 9.164, 20.946], [4.888, 3.788, 19.105], [2.412, 7.314, 18.617], [0.894, 2.17, 21.141], [5.029, 7.416, 21.431], [4.521, 1.935, 17.003], [5.998, 7.741, 17.71], [9.989, 8.947, 17.19], [6.672, 2.418, 15.887], [0.221, 0.304, 15.485], [6.437, 5.0, 15.377], [3.085, 5.159, 10.703], [2.998, 0.539, 11.59], [0.474, 6.83, 13.415], [8.318, 0.631, 12.134], [0.832, 3.847, 17.53], [10.054, 0.639, 12.942], [9.209, 9.503, 15.463], [6.074, 2.565, 12.213], [5.173, 5.774, 17.508], [7.65, 0.203, 15.742], [2.648, 3.524, 12.598], [4.296, 6.423, 14.55], [3.196, 8.245, 13.928], [5.848, 8.287, 11.72]]}, "structure_after_r2SCAN": {"cell_angstrom": [10.5, 10.5, 28.0], "elements": "Si Si O O Si O O Si O Si Si Si O O O O Si Si O O O O Si O O O O O Si O Si O O O O O Si O Si O Si O O O O O O O O O Si O Si Si Si Si O Si O O O O O Si Si O O O O O O Si O Hf O Hf O O O O O O O O O Hf O Hf Hf O O O O O O Hf Hf O Hf Hf O O O O O O Hf Hf O Hf Hf Hf O O Hf O Hf O O Hf O Hf O O Hf Hf O Hf O O O O O O Hf O O O O Hf O Hf O O O O O O Ca Mg Mg O Mg Mg O O Ca O Mg Mg", "tags": "0110000100011010001011010101101001010110101110000001011100011110110101012221211111212112122112121111211222211121222122222222121122211122112211111111111111111111", "positions_angstrom": [[4.136, 7.156, 6.235], [8.238, 8.06, 12.974], [7.724, 2.412, 10.938], [8.192, 3.64, 8.553], [0.783, 10.255, 5.887], [3.46, 0.611, 8.919], [5.888, 6.121, 8.454], [2.708, 6.819, 10.736], [10.328, 5.417, 7.832], [1.398, 2.364, 6.38], [1.23, 7.497, 5.806], [6.156, 6.647, 14.692], [9.15, 7.129, 11.942], [1.045, 3.868, 5.956], [2.73, 2.79, 10.138], [9.166, 0.664, 8.752], [3.33, 0.616, 7.312], [4.938, 7.411, 8.85], [2.39, 7.48, 12.144], [4.761, 0.127, 6.772], [4.58, 1.869, 13.181], [6.52, 7.898, 15.623], [5.347, 4.935, 7.431], [4.713, 9.446, 12.672], [4.253, 4.158, 8.341], [3.262, 10.625, 14.35], [7.31, 9.97, 6.988], [2.872, 5.803, 16.516], [8.424, 6.638, 10.52], [4.71, 5.647, 6.116], [8.575, 3.487, 10.108], [0.608, 2.029, 7.761], [0.932, 1.259, 5.251], [1.05, 0.713, 9.959], [3.703, 7.352, 7.794], [4.174, 7.506, 10.285], [5.804, 9.42, 7.056], [5.03, 3.626, 10.979], [7.988, 1.906, 14.806], [8.168, 1.87, 6.606], [10.456, 1.576, 9.156], [9.794, 10.191, 6.483], [1.676, 2.428, 14.006], [9.227, 8.208, 14.214], [3.961, 3.972, 14.831], [0.265, 6.257, 5.363], [1.03, 7.616, 7.435], [5.348, 8.243, 5.988], [2.071, 10.156, 6.905], [5.714, 8.797, 8.56], [7.937, 3.423, 6.98], [10.094, 2.851, 10.076], [8.584, 0.428, 7.23], [2.589, 1.154, 10.166], [3.9, 3.958, 9.928], [3.3, 5.48, 14.976], [6.418, 3.913, 6.803], [10.377, 4.962, 6.27], [2.784, 7.264, 5.378], [1.398, 6.812, 9.77], [2.111, 5.378, 13.905], [8.577, 5.007, 10.666], [7.704, 9.39, 12.233], [0.256, 6.779, 8.6], [3.986, 0.364, 12.904], [6.967, 7.239, 10.484], [2.973, 2.084, 6.682], [9.378, 7.23, 9.309], [0.846, 8.879, 5.036], [7.33, 1.677, 13.374], [8.918, 4.305, 6.025], [0.252, 1.611, 14.14], [4.008, 0.734, 22.741], [10.628, 7.732, 21.278], [6.494, 2.483, 20.978], [9.464, 6.001, 18.614], [6.492, 5.982, 20.985], [5.109, 7.864, 19.189], [8.08, 7.439, 18.345], [8.147, 4.55, 17.949], [7.413, 9.812, 18.046], [10.737, 6.027, 17.096], [1.243, 9.48, 20.985], [2.676, 4.234, 18.677], [1.241, 5.983, 20.991], [1.43, 7.758, 16.902], [10.381, 2.545, 17.249], [2.715, 2.483, 22.37], [6.4, 0.831, 17.149], [9.257, 4.231, 22.746], [9.218, 2.488, 20.782], [6.826, 7.158, 13.249], [10.082, 0.666, 19.007], [3.971, 2.489, 20.786], [2.284, 9.664, 17.16], [10.628, 4.232, 21.274], [3.712, 2.456, 18.643], [9.478, 2.569, 14.625], [3.419, 2.05, 15.189], [9.112, 2.706, 18.684], [6.493, 9.481, 20.982], [1.801, 7.931, 15.011], [10.407, 4.263, 19.204], [3.969, 9.48, 20.789], [4.006, 4.232, 22.744], [9.215, 5.981, 20.789], [2.714, 5.981, 22.374], [3.685, 9.596, 18.641], [5.036, 9.647, 17.113], [9.176, 9.241, 18.714], [2.714, 9.481, 22.373], [0.994, 0.752, 17.393], [9.257, 0.735, 22.736], [9.255, 7.732, 22.748], [7.963, 9.48, 22.37], [10.5, 7.727, 19.2], [10.631, 0.732, 21.269], [6.816, 4.231, 22.795], [3.966, 5.981, 20.788], [7.965, 2.483, 22.366], [4.005, 7.731, 22.742], [5.381, 0.733, 21.271], [6.818, 0.734, 22.795], [1.566, 4.23, 22.801], [3.865, 5.884, 18.577], [7.963, 5.981, 22.372], [7.277, 2.16, 18.271], [6.412, 4.186, 17.07], [1.568, 0.733, 22.796], [1.565, 7.734, 22.805], [6.815, 7.733, 22.798], [2.319, 2.305, 16.826], [5.073, 0.768, 19.098], [2.456, 0.856, 18.956], [5.377, 4.232, 21.27], [9.217, 9.478, 20.787], [5.216, 4.072, 18.951], [2.751, 7.588, 18.463], [1.243, 2.484, 20.982], [5.378, 7.73, 21.272], [4.799, 2.187, 16.842], [6.31, 8.039, 17.568], [10.267, 9.208, 17.039], [6.985, 2.699, 15.782], [0.49, 0.574, 15.388], [6.648, 5.233, 15.251], [3.089, 5.209, 10.672], [3.053, 0.583, 11.577], [0.56, 6.924, 13.437], [8.463, 0.758, 12.062], [1.167, 4.156, 17.384], [10.202, 0.776, 12.896], [9.509, 9.748, 15.293], [6.184, 2.659, 12.161], [5.502, 6.061, 17.403], [7.983, 0.474, 15.656], [2.885, 3.718, 12.58], [4.469, 6.609, 14.438], [3.301, 8.374, 13.809], [5.973, 8.395, 11.65]]}, "run_times": ["melt and quench of 2 cells with the learned potential PET-MAD, 64 runs (160 atoms): 2,763 to 6,867 s each on 4 vCPUs (AMD EPYC).", "r²SCAN relaxation, 128 runs (160 atoms): 96 to 1,149 s each on 16 vCPUs (AMD EPYC, Intel Xeon).", "HSE06 single point, 4 runs (160 atoms): 396 to 776 s each on 16 vCPUs (AMD EPYC, Intel Xeon)."]}